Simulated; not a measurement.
{"formula": "LiAgHgCl4", "space_group": "Imma", "property": "band gap", "method": {"name": "HSE06, without phonons or spin–orbit coupling, but for the values that name the coupling", "program": "dft", "known_error": "In our tests on 80 compounds of Cu or Ag, HSE06 missed the measured gap by 0.35 eV on average, and was usually too narrow."}, "notes": ["The change that spin–orbit coupling makes to the gap is from HSE06 made self-consistent with it."], "values": {"band_gap_eV": 2.47, "gap_type": "direct", "valence_top_at": "Γ", "conduction_bottom_at": "Γ", "least_direct_gap_eV": 2.47, "band_gap_with_spin_orbit_eV": 2.44, "least_direct_gap_with_spin_orbit_eV": 2.44}, "structure": {"cell": {"a": 7.656, "b": 7.849, "c": 11.078}, "sites": [["Li", "4a", 0, 0, 0], ["Ag", "4c", 0.25, 0.25, 0.25], ["Hg", "4e", 0, 0.25, 0.629], ["Cl", "8h", 0, 0.0066, 0.2319], ["Cl", "8i", 0.2302, 0.25, 0.0024]], "relaxed_in": "r²SCAN", "starting_structure": "a calculated one from the Alexandria database"}, "ground_state": {"method": "r²SCAN", "program": "dft", "energy_above_hull_meV_per_atom": 28, "band_gap_eV": 1.47, "band_gap_with_spin_orbit_eV": 1.44, "magnetic_order": "none"}, "run_times": {"this_property": ["HSE06 single point with band energies (14 atoms, 48 k-points, bands at 4 k-points): 52 s on 16 vCPUs (Intel Xeon).", "HSE06 single point (14 atoms, 16 k-points): 15 s on 16 vCPUs (Intel Xeon).", "HSE06+SOC single point (14 atoms, 16 k-points): 1.9 min on 16 vCPUs (Intel Xeon).", "Together these used 47 vCPU-minutes."]}}